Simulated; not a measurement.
{"formula": "LiScPuCl6", "space_group": "P-31c", "property": "band gap", "method": {"name": "HSE06, without phonons or spin–orbit coupling", "program": "dft", "known_error": "We have no test on such magnets, and in our tests on four magnetic dioxides of actinides HSE06 missed the measured gap by 0.3 eV on average."}, "notes": ["HSE06 with spin–orbit coupling isn't set up here for magnets.", "Spin–orbit coupling, which is left out, splits a partly filled f shell, and may change this gap markedly.", "The remaining notes are on the crystal's structure and ground state.", "A partly filled 5f shell has several states in r²SCAN, and a calculation can end in one that is up to 0.1 eV per atom above the lowest, with another gap and another ranking of the magnetic orders. In our tests, r²SCAN's volumes for metals with moments on plutonium ran from 6% too small to 10% too large.", "The ground state's moments on plutonium are the spins alone, without the orbital moments that spin–orbit coupling brings. The real moments on plutonium, and their order, may be quite different, and in many such metals they vanish.", "DFT can miss strong correlation in the 5f bands of plutonium, so the real states at the Fermi level may be quite different.", "Without a U, r²SCAN+rVV10 can turn an insulating oxide or halide with moments into a metal.", "r²SCAN+rVV10 can give a metal moments that are too large, or that the real one lacks, and can choose the wrong order."], "caution": "The crystal's structure or ground state is in some doubt; see the notes after the results.", "values": {"band_gap_eV": 0.77, "gap_type": "direct", "valence_top_at": "M", "conduction_bottom_at": "M", "least_direct_gap_eV": 0.77, "band_gap_with_spin_orbit_eV": null}, "structure": {"cell": {"a": 6.46, "c": 12.268}, "sites": [["Li", "2c", "1/3", "2/3", 0.25], ["Sc", "2d", "2/3", "1/3", 0.25], ["Pu", "2b", 0, 0, 0], ["Cl", "12i", 0.0028, 0.358, 0.6335]], "relaxed_in": "r²SCAN+rVV10", "starting_structure": "a calculated one from the Alexandria database"}, "ground_state": {"method": "r²SCAN+rVV10", "program": "dft", "energy_above_hull_meV_per_atom": 38, "band_gap_eV": 0.0, "band_gap_with_spin_orbit_eV": 0.0, "magnetic_order": "ferromagnetic"}, "notes_on_the_results": {"notes": ["Both edges belong to the majority spin.", "The structure was relaxed as a metal's, since r²SCAN+rVV10 leaves it no gap.", "The remaining notes are on the crystal's structure and ground state.", "A distortion to a lower symmetry strains the crystal by up to 1.0% and shifts atoms by up to 0.02 Å, which is averaged out in the structure that is given.", "Spin–orbit coupling takes the ground state's density of states at the Fermi level from 0.38 to 0.59 per eV per atom. So large a change may come from a sharp peak, and is then unreliable."]}, "run_times": {"this_property": ["HSE06 single point with band energies, 3 runs (18 atoms, 45 k-points, spin-polarised): from 18 min to 24 min (both of those: bands at 6 k-points) on 32 vCPUs (Intel Xeon), summing to 61 min.", "PBEsol+U single point, 2 runs (18 atoms, 12 k-points, spin-polarised): 19 s to 4.8 min each on 4 vCPUs (Intel Xeon).", "PBEsol+U search for the lowest filling of the orbitals (18 atoms, 12 k-points, spin-polarised, light settings): 3.4 min on 4 vCPUs (Intel Xeon).", "Together these used 33 vCPU-hours."]}}